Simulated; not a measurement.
{"formula": "MgNi4Al3", "space_group": "R-3m", "property": "Bader charges", "method": {"name": "r²SCAN, with Bader's analysis of the density", "program": "our DFT code", "known_error": "In our tests on over 100 crystals, our DFT code's and VASP's mean charges of an element differed by 0.01 e in the median, and by about 0.3 e at most, in perchlorates, where our DFT code's match a calculation with all the electrons."}, "notes": ["Sites are numbered by element in the order of the structure's list, and are given only where an element's atoms differ by 0.05 e or more.", "A Bader charge is not an oxidation state: in a salt it's usually smaller, and in an alloy it also counts how the atoms share the space.", "Our own script averages the atoms' charges, and gives any maximum of the density on a bond between two like atoms of a non-metal or metalloid to those atoms.", "Electrons between the atoms, as in an electride, count as an atom's unless the density has a maximum there."], "values": {"mean_charges_e": {"Mg": 1.59, "Ni": -1.69, "Al": 1.73}, "charges_of_unlike_sites_e": {"Al1": 1.87, "Al2": 1.66}, "mean_basin_volumes_Å3": {"Mg": 4.8, "Ni": 18.1, "Al": 6.6}}, "structure": {"cell": {"a": 4.092, "c": 20.101}, "sites": [["Mg", "3a", 0, 0, 0], ["Ni", "6c", 0, 0, 0.1278], ["Ni", "6c", 0, 0, 0.3788], ["Al", "3b", 0, 0, 0.5], ["Al", "6c", 0, 0, 0.2503]], "relaxed_in": "r²SCAN", "starting_structure": "a calculated one from the Alexandria database"}, "ground_state": {"method": "r²SCAN", "program": "our DFT code", "energy_above_hull_meV_per_atom": 12, "magnetic_order": "none"}, "notes_on_the_results": {"notes": ["The remaining notes are on the crystal's structure and ground state.", "Another structure of this formula, one built by analogy with a form of Ni₄GaAl₃, in space group P4/mmm, lies 9 meV per atom below the crystal."]}, "run_times": {"this_property": ["Our DFT code, r²SCAN single point with Bader charges (8 atoms, 864 k-points): 34 s on 4 vCPUs (AMD EPYC)."]}}